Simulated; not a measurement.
{"formula": "RbCuC2", "space_group": "P4/mmm", "property": "phonon spectrum", "method": {"name": "harmonic phonons by finite displacements in r²SCAN", "program": "The DFT code for the forces and phonopy 4.13 for the interpolation, with our own scripts for the force constants and sums", "known_error": "In our tests of r²SCAN on insulators without moments, the highest optical frequency at Γ, without any longitudinal shift, was typically 1.3% from the measured one (91 crystals) and the entropy at 298 K 1.2% (62), with nine in ten within about 6 and 4%, but one soft polar mode was 30% too low."}, "notes": ["The force constants are from frozen waves at 10 distinct wavevectors, on a superlattice that is at least 16 Å across.", "The LO–TO splitting is from Born charges and ε∞ found by perturbation theory with r²SCAN.", "The sums over the modes are given whether or not the crystal survives to each temperature, and leave out anharmonicity and thermal expansion.", "An instability between the calculated wavevectors could be missed, as could a weak one to a uniform strain.", "The Debye temperature is that of a Debye spectrum with the same mean frequency, and can lie far from the usual one, which rests on the sound waves.", "The dispersion's lines are in the reciprocal axes of the conventional cell, and run from Γ up to the wave that doubles the primitive cell. A point with * is interpolated, which is least sure for the lowest branches, and can make a real mode imaginary. At ζ = 0 the longitudinal modes have their shift for that direction.", "The remaining notes are on the crystal's structure and ground state.", "A real form can lie above another if it is made at high pressure or temperature. DFT can also misrank two forms, as r²SCAN puts rutile above anatase, and hcp Co above bcc.", "In an intermetallic compound, boride, carbide or silicide of a transition metal, the gap in r²SCAN can be too wide as well as too narrow."], "values": {"has_imaginary_modes": false, "highest_frequency_cm-1": 1986, "optical_frequencies_at_gamma_cm-1": [43, 97, 97, 302, 302, 353, 353, 664, 1986], "frequencies_at_zone_boundary_cm-1": {"M": [23, 26, 45, 45, 100, 100, 311, 311, 355, 355, 663, 1984], "X": [26, 29, 72, 75, 80, 105, 303, 323, 352, 355, 663, 1985], "R": [37, 68, 72, 74, 92, 173, 203, 335, 451, 453, 634, 1966], "Z": [40, 40, 53, 71, 71, 178, 178, 335, 451, 451, 635, 1971], "A": [42, 65, 65, 69, 69, 190, 190, 335, 453, 453, 633, 1964]}, "dispersion_cm-1": {"(ζ, 0, 0)": {"ζ = 0": [0, 0, 0, 43, 97, 116, 302, 326, 353, 353, 664, 1986], "ζ = 1/8*": [8, 22, 28, 42, 95, 115, 302, 326, 353, 353, 664, 1985], "ζ = 1/4*": [15, 39, 42, 52, 91, 112, 302, 326, 353, 354, 664, 1985], "ζ = 3/8*": [21, 34, 60, 72, 83, 108, 303, 324, 352, 355, 663, 1985], "ζ = 1/2": [26, 29, 72, 75, 80, 105, 303, 323, 352, 355, 663, 1985]}, "(ζ, ζ, 0)": {"ζ = 0": [0, 0, 0, 43, 97, 116, 302, 326, 353, 353, 664, 1986], "ζ = 1/8*": [10, 17, 41, 45, 98, 111, 304, 324, 353, 353, 664, 1985], "ζ = 1/4": [17, 33, 35, 76, 96, 99, 307, 319, 354, 354, 663, 1985], "ζ = 3/8*": [22, 28, 43, 63, 96, 99, 310, 313, 355, 355, 663, 1984], "ζ = 1/2": [23, 26, 45, 45, 100, 100, 311, 311, 355, 355, 663, 1984]}, "(0, 0, ζ)": {"ζ = 0": [0, 0, 0, 60, 97, 97, 302, 302, 353, 353, 664, 1986], "ζ = 1/8*": [9, 9, 42, 96, 96, 130, 268, 268, 383, 383, 661, 1983], "ζ = 1/4*": [19, 19, 47, 90, 90, 223, 223, 232, 420, 420, 652, 1977], "ζ = 3/8*": [31, 31, 51, 80, 80, 190, 190, 307, 443, 443, 641, 1972], "ζ = 1/2": [40, 40, 53, 71, 71, 178, 178, 335, 451, 451, 635, 1971]}}, "density_of_states": {"bin_width_cm-1": 100, "percent_of_modes": [42, 8, 13, 10, 11, 0, 8, 0, 0, 0, 0, 0, 0, 0, 0, 0, 0, 0, 0, 8]}, "mean_frequency_cm-1": 372, "mean_frequency_by_element_cm-1": {"Rb": 65, "Cu": 165, "C": 630}, "debye_temperature_of_the_mean_frequency_K": 714, "widest_gap_cm-1": 1300, "branch_groups": [{"branches": 8, "range_cm-1": [0, 335], "kinetic_energy_percent": {"Rb": 37, "Cu": 34, "C": 28}}, {"branches": 2, "range_cm-1": [352, 453], "kinetic_energy_percent": {"C": 95}}, {"branches": 1, "range_cm-1": [633, 664], "kinetic_energy_percent": {"C": 85, "Cu": 15}}, {"branches": 1, "range_cm-1": [1964, 1986], "kinetic_energy_percent": {"C": 100}}], "zero_point_energy_meV_per_atom": 69.2, "vibrational_free_energy_meV_per_atom": {"50 K": 68, "100 K": 63, "200 K": 42, "298 K": 13, "600 K": -112, "1000 K": -333}, "vibrational_entropy_J_per_K_mol_atoms": {"50 K": 6.6, "100 K": 13.9, "200 K": 24.5, "298 K": 32.0, "600 K": 46.9, "1000 K": 58.6}, "isochoric_heat_capacity_J_per_K_mol_atoms": {"50 K": 8.5, "100 K": 12.8, "200 K": 17.6, "298 K": 19.9, "600 K": 22.4, "1000 K": 23.6}, "isochoric_specific_heat_at_298_K_J_per_g_K": 0.46, "mean_on_site_force_constant_N_per_m": {"Rb": 27, "Cu": 197, "C": 553}, "rms_displacement_along_one_axis_at_298_K_Å": {"Rb": 0.203, "Cu": 0.156, "C": 0.149}, "rms_displacement_along_one_axis_at_0_K_Å": {"Rb": 0.062, "Cu": 0.056, "C": 0.071}, "rms_displacement_by_axis_at_298_K_Å": {"Rb": {"c": 0.269, "perpendicular to c": 0.16}, "Cu": {"c": 0.101, "perpendicular to c": 0.177}, "C": {"c": 0.103, "perpendicular to c": 0.168}}}, "measured": ["Measured on RbCuC2 (P42/mmc): highest zone-centre phonon 1949 cm⁻¹ (powder, FT-Raman)."], "structure": {"cell": {"a": 4.504, "c": 4.905}, "sites": [["Rb", "1a", 0, 0, 0], ["Cu", "1d", 0.5, 0.5, 0.5], ["C", "2h", 0.5, 0.5, 0.1271]], "relaxed_in": "r²SCAN", "starting_structure": "a measured one from the Crystallography Open Database"}, "ground_state": {"method": "r²SCAN", "program": "dft", "energy_above_hull_meV_per_atom": 271, "magnetic_order": "none"}, "notes_on_the_results": {"notes": ["The optical frequencies at Γ are without the shift of the longitudinal modes, which takes none above the highest.", "The zone's boundary is listed only where a wave doubles the cell. The softest mode there has 100% of its kinetic energy on Rb, and moves the atoms mostly along c. Rb moves furthest.", "The remaining notes are on the crystal's structure and ground state.", "Another structure of this formula, a measured one (COD 1536170) in space group P4_2/mmc, lies 7 meV per atom below the crystal."]}, "run_times": {"this_property": ["r²SCAN single point, 18 runs: from 12 s (4 atoms, 256 k-points) to 36 s (8 atoms, 128 k-points) on 4 vCPUs (Intel Xeon), summing to 8.1 min.", "r²SCAN single point, 12 runs (16 atoms, 64 k-points): 12 to 24 s each on 16 vCPUs (Intel Xeon), summing to 3.7 min.", "r²SCAN DFPT permittivity and Born charges with their ground state (4 atoms, 150 k-points, 900-point k-mesh for the density and further k-points of its own for the field's response): 46 s on 4 vCPUs (Intel Xeon).", "phonopy, phonon spectrum and thermal properties from given force constants (4 atoms): 2 s on 4 vCPUs (AMD EPYC).", "phonopy, phonon density of states from given force constants (4 atoms): 2 s on 4 vCPUs (AMD EPYC).", "phonopy, phonon dispersion from given force constants (4 atoms): 3 s on 4 vCPUs (AMD EPYC).", "Together these used 96 vCPU-minutes."]}}